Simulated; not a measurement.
{"formula": "Rb2ZnGeSe4", "space_group": "I-42m", "property": "effective masses", "method": {"name": "r²SCAN+rVV10 without spin–orbit coupling or phonons, as the bare bands' conductivity masses, averaged over each edge's carriers at 300 K", "program": "The DFT code and BoltzTraP2 26.3.1", "known_error": "In our tests against HSE06 with spin–orbit coupling, r²SCAN's mean masses were 8% off for the electrons of 12 semiconductors and 13% off for the holes of nine, which were mostly too light."}, "notes": ["A carrier's mass is the harmonic mean over directions.", "The distance to the next band is the least at one k-point, among the states within 0.1 eV of the edge.", "Spin–orbit coupling splits a degenerate valence top, and can make the holes' density-of-states mass lighter.", "Coordinates of k are in the reciprocal axes of the conventional cell.", "The remaining notes are on the crystal's structure and ground state.", "The gap in r²SCAN+rVV10 is typically 20 to 30% too narrow, by our tests."], "values": {"electron_mass_mₑ": 0.56, "electron_masses_by_direction_mₑ": {"in the ab plane": 0.51, "along c": 0.72}, "electron_density_of_states_mass_mₑ": 0.54, "effective_density_of_conduction_states_at_300_K_per_cm3": 1e+19, "conduction_bottom_at": "zone-boundary point k = (1, 0, 0)", "distance_to_the_next_conduction_band_eV": 1.86, "hole_mass_mₑ": 1.0, "hole_masses_by_direction_mₑ": {"in the ab plane": 0.97, "along c": 1.2}, "hole_density_of_states_mass_mₑ": 2.4, "effective_density_of_valence_states_at_300_K_per_cm3": 9.4e+19, "valence_top_at": "Γ", "distance_to_the_next_valence_band_eV": 0.0}, "structure": {"cell": {"a": 8.183, "c": 6.58}, "sites": [["Rb", "4c", 0, 0.5, 0], ["Zn", "2a", 0, 0, 0], ["Ge", "2b", 0, 0, 0.5], ["Se", "8i", 0.156, 0.156, 0.2638]], "relaxed_in": "r²SCAN+rVV10", "starting_structure": "a calculated one, made by putting other elements into a structure from the Materials Project or the Crystallography Open Database and relaxing it with the learned potential PET-OMat"}, "ground_state": {"method": "r²SCAN+rVV10", "program": "dft", "energy_above_hull_meV_per_atom": 7, "magnetic_order": "none"}, "notes_on_the_results": {"notes": ["Two bands meet at the valence top, to within 5 meV."]}, "run_times": {"this_property": ["r²SCAN+rVV10 single point with band energies, 2 runs (8 atoms, 45 k-points): 25 s (bands at 36 k-points) and 40 s (bands at 70 k-points) on 4 vCPUs (Intel Xeon).", "r²SCAN+rVV10 single point with band energies, 4 runs (8 atoms, 45 k-points): from 14 s (bands at 320 k-points) to 37 s (bands at 248 k-points) on 16 vCPUs (Intel Xeon), summing to 83 s.", "BoltzTraP2, band interpolation and Boltzmann transport (8 atoms, 4 bands, 486 irreducible k-points): 17 s on 4 vCPUs (AMD EPYC).", "Together these used 28 vCPU-minutes."]}}